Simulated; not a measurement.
{"formula": "CaPdIrO6", "space_group": "P-31c", "property": "relaxed structure and formation energy", "method": {"name": "r²SCAN", "program": "our DFT code", "known_error": "On oxides and halides in our tests, it missed measured formation enthalpies by 0.07 eV per atom and volumes by 1% on average. Its competing phases and elements may have used one too. Put on one zero, their energies agreed within 0.13 meV per atom in nine of ten, but about one magnetic run in fifty ended in another state."}, "notes": ["A learned potential took the relaxation's first steps, and DFT finished it. No distortion of lower symmetry was looked for, except any that an order of spins or orbitals brings, so the crystal may be unstable against one.", "The values with spin–orbit coupling rest on a further run, with no atom moved and the spins started along c. All the others leave it out. In our tests on six compounds, our DFT code and VASP differed by 0.01 eV per atom on average in the coupling's effect on the formation energy.", "The hull is built from a list of measured and predicted phases of these elements, in the same method. Most of those were relaxed by a learned potential and then loosely by DFT, which in a few left the potential's cell as it was.", "In our tests the cohesive energies of 22 transition metals missed by 0.4 eV per atom on average, and a compound carries its elements' errors in proportion.", "The formation energy is relative to fcc Ca, fcc Pd (ferromagnetic in r²SCAN, unlike the real metal; the moments lower that metal by about 10 meV per Pd atom), fcc Ir and O₂ molecules.", "Our list of phases has no other structure of this formula, so none was compared.", "The magnetic orders were compared without spin–orbit coupling, which is strong on Ir, and can change which is lowest.", "r²SCAN can choose the wrong magnetic order, or give one to a crystal that really has none."], "caution": "Some of these results are doubtful; see the notes after them.", "values": {"formation_energy_eV_per_atom": -1.256, "energy_above_hull_meV_per_atom": 14, "cohesive_energy_eV_per_atom": 4.63, "band_gap_eV": 0.79, "gap_is_direct": false, "least_direct_gap_eV": 0.86, "density_g_per_cm3": 6.27, "volume_Å3_per_atom": 12.8, "magnetic_order": "antiferromagnetic", "kind_of_order_is_decided_in_this_method": true, "net_moment_μB_per_formula_unit": 0.0, "formation_energy_with_spin_orbit_eV_per_atom": -1.269, "band_gap_with_spin_orbit_eV": 0.71, "dimensions_of_bonding": 3, "is_polar": false, "nearest_neighbours_Å": {"Ir–O": 1.93, "Pd–O": 1.99, "Ca–O": 2.36}, "neighbours": {"Ca": "6 O at 2.36 Å [CaO₆ octahedron]", "Pd": "6 O at 1.99 Å [PdO₆ octahedron, angles 79 to 94°]", "Ir": "6 O at 1.93 Å [IrO₆ octahedron, angles 82 to 93°]", "O": "1 Ir at 1.93 Å, 1 Pd at 1.99 Å (Ir–O–Pd 99°) and 1 Ca at 2.36 Å"}, "shortest_distances_of_other_pairs_Å": {"Pd–Ir": 2.98, "Ca–Pd": 3.89, "Ca–Ir": 3.89}, "lowest_mixture_of_other_formulas": [{"formula": "Ca2Ir2O7", "space_group": "Fd-3m", "share_of_atoms": 0.407, "formation_energy_eV_per_atom": -1.795, "structure_is_from": "Alexandria"}, {"formula": "CaPd3O6", "space_group": "Cmmm", "share_of_atoms": 0.37, "formation_energy_eV_per_atom": -1.16, "structure_is_from": "OQMD"}, {"formula": "O2", "space_group": "C2/m", "share_of_atoms": 0.111, "formation_energy_eV_per_atom": -0.028, "structure_is_from": "the Materials Project"}, {"formula": "IrO2", "space_group": "P4_2/mnm", "share_of_atoms": 0.111, "formation_energy_eV_per_atom": -0.949, "structure_is_from": "the Materials Project"}], "energy_above_that_mixture_meV_per_atom": 14}, "structure": {"cell": {"a": 5.168, "c": 9.963}, "sites": [["Ca", "2b", 0, 0, 0], ["Pd", "2c", "1/3", "2/3", 0.25], ["Ir", "2d", "2/3", "1/3", 0.25], ["O", "12i", 0.0092, 0.3691, 0.6434]], "relaxed_in": "r²SCAN", "before_relaxation": {"source": "a calculated one from the Alexandria database", "space_group": "P-31c", "cell": {"a": 5.248, "c": 10.054}, "sites": [["Ca", "2b", 0, 0, 0], ["Pd", "2c", "1/3", "2/3", 0.25], ["Ir", "2d", "2/3", "1/3", 0.25], ["O", "12i", 0.0102, 0.3698, 0.6429]]}}, "notes_on_the_results": {"notes": ["Through its 6 O, Ca shares corners with 6 Pd and 6 Ir. Through its 6 O, Pd shares edges with 3 Ir, and corners with 6 Ca. Through its 6 O, Ir shares edges with 3 Pd, and corners with 6 Ca.", "The band gap is indirect, from a point near k = (0.5, −0.01, 0.19) to Γ. The least direct gap lies at a point near k = (0.43, 0, 0.25). Here k is in the reciprocal axes of the conventional cell.", "Without a U, the gap in r²SCAN of a compound with moments on an open d shell can be several times too narrow."]}, "run_times": {"relaxation_and_ground_state": ["The learned potential PET-MAD, first guess at the structure, which DFT may not use (18 atoms): 15 s on 4 vCPUs (AMD EPYC).", "Our DFT code, r²SCAN single point, 5 runs (18 atoms): from 10 s (108 k-points, light settings) to 25 s (108 k-points, spin-polarised, light settings) on 4 vCPUs (AMD EPYC), summing to 80 s.", "Our DFT code, r²SCAN single point, 7 runs (spin-polarised): from 10 s to 21 s (both of those: 36 atoms, 48 k-points, light settings) on 16 vCPUs (AMD EPYC), summing to 1.7 min.", "Our DFT code, r²SCAN relaxation (18 atoms, 108 k-points, spin-polarised, 6 steps): 13 s on 16 vCPUs (AMD EPYC).", "Our DFT code, r²SCAN single point with band energies, 2 runs (18 atoms, 196 k-points, spin-polarised): 28 s (bands at 28 k-points) and 40 s (bands at 73 k-points) on 16 vCPUs (AMD EPYC).", "Our DFT code, r²SCAN single point with band energies (18 atoms, 75 k-points, bands at 12 k-points, spin-polarised): 31 s on 4 vCPUs (AMD EPYC).", "Our DFT code, r²SCAN+SOC single point with band energies (18 atoms, 75 k-points, bands at 12 k-points): 1.9 min on 16 vCPUs (AMD EPYC).", "Together these used 88 vCPU-minutes."]}}